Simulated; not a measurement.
{"material": "amorphous SiO₂/largely crystalline HfO₂ with an oxide layer of Ge, at 3.6×10¹⁴ cations/cm²", "family": "thinner and thicker dipole layers between amorphous silica and largely crystalline hafnia", "design": {"dopant": "Ge", "codopant": null, "share": 50, "cations": 4}, "added_cations_1e14_per_cm2": {"Ge": 3.63}, "method": "Learned potentials made this structure. NEP89 quenched the two films, and PET-MAD relaxed them, and then, with every mass set to 25 u, melted the middle of the stack at 5000 K, held it at 3200 K for 4.5 ps, cooled it to 1400 K in 9 ps and then to 100 K, and relaxed it. r²SCAN at 500 eV (PAW, Γ point, dipole correction) then relaxed it for up to 12 steps, towards 0.12 eV/Å. Atoms tagged 0 stayed where the potentials put them, and those tagged 2 moved as one body. The undoped stacks' and crystalline oxides' values were calculated beforehand in the DFT code, with the same PAW files. A threshold shift is the vacuum step of a blank, which is the same stack with a layer of HfO₂, less this stack's. The blank's layer has as many cations as this one. What HSE06 adds to the blank is taken from a blank with eight. No cell was tested for whether bonds still join the silica to the hafnia.", "check_against_measurements": "At this dose the method failed its check. With La, Al and Y, mean shifts from the blank were 0.165 V off, where predicting no shift gives 0.166, though the three came out in the measured order. From the stack with no layer, which wasn't the check's zero, they were 0.05 V off. The measured values were interpolated or scaled from other doses, and the other elements and quantities are unchecked at this one. No measured shift was compared for Ge.", "limits": "There is no silicon channel, gate metal or fixed charge, and the layer was put at the interface by hand. The potentials have no explicit long-range electrostatics. PET-MAD's energies favour large dipoles more than r²SCAN's do, so it probably exaggerates differences between layers. The slab's free faces can set its gap. The melt's height is fixed by an assumed volume for each oxide, which the added thickness mostly repeats.", "note": "This is one small glass. Its step scatters from glass to glass by 0.6 to 1.2 V, depending on the layer, so only the mean of many is a prediction. A state's shares are as the DFT code divides it among the atoms, and another division would give other shares.", "zero_of_the_shifts": "The blank only adds HfO₂ to HfO₂, which should shift nothing, yet its vacuum step lies 0.21 ± 0.05 V from that of the stack with no layer, for an unknown cause. So the zero of these shifts is unsure by about that much, and those from the blank were mostly more negative than the measured ones.", "threshold_shift_of_all_cells_V": {"mean": 0.013, "standard_error": 0.075, "cells": 125, "mean_from_the_stack_with_no_layer": 0.232}, "r2SCAN": {"vacuum_step_hafnia_less_silica_eV": -1.473, "slab_gap_eV": 4.316, "highest_filled_state_shares": {"Si": 0.0, "O": 0.96, "Hf": 0.03, "Ge": 0.01}, "lowest_empty_state_shares": {"Si": 0.0, "O": 0.45, "Hf": 0.54, "Ge": 0.01}, "threshold_shift_V": -0.059, "largest_force_left_eV_per_angstrom": 0.119, "dopants": {"Ge": {"effective_coordination_number": 4.21, "oxygen_bond_angstrom": 1.763, "share_of_its_oxygens_on_Si": 0.31, "share_of_its_oxygens_on_Hf": 0.62}}, "Si_O_Si_bridges": 45, "oxygens_on_one_Si": 6, "O_O_bonds": 0}, "structure_from_the_learned_potentials": {"cell_angstrom": [10.5, 10.5, 28.0], "elements": "Si O O Si O O O O O O O O O O Si O O O O Si O Si O Si O O O Si O O Si O Si Si O O O O O Si O O Si Si Si Si Si O O O O O O Si Si O O O Si Si Si Si O O O O O O Si Si O O O O Hf O O Hf Hf O O Hf O O O O O Hf Hf O O Hf Hf O O Hf O O O O O Hf O O O Hf Hf Hf O O Hf O O O Hf O O O O O O O O Hf O Hf Hf Hf Hf O O O O O O O O Hf Hf Hf Hf O O O Ge O O O Ge Ge O Ge O O O O", "tags": "100111110011010010000000101011011001100100010100000110010011110011111001221221222221111112221121211121212221121212221122112211212111221212221111111111111111", "positions_angstrom": [[5.622, 5.366, 9.905], [6.033, 1.217, 6.348], [3.886, 8.082, 8.664], [3.455, 4.778, 11.688], [9.012, 4.205, 12.042], [4.193, 5.876, 12.675], [10.269, 0.292, 9.946], [7.064, 4.821, 10.367], [4.447, 2.524, 8.074], [1.002, 2.716, 5.311], [3.086, 3.33, 12.388], [7.338, 2.291, 11.119], [8.086, 0.843, 8.033], [1.468, 7.713, 9.796], [3.244, 1.565, 8.604], [6.092, 9.52, 7.88], [2.166, 5.518, 11.102], [9.304, 9.105, 8.082], [6.905, 5.936, 6.076], [1.547, 9.244, 5.915], [5.449, 5.414, 8.327], [9.769, 4.477, 8.543], [0.288, 3.91, 7.443], [2.596, 6.413, 6.038], [6.348, 0.223, 12.404], [10.462, 9.365, 5.636], [7.844, 10.2, 10.296], [6.982, 0.121, 7.05], [8.929, 6.255, 14.131], [4.488, 4.385, 10.514], [2.14, 1.703, 5.926], [6.491, 6.74, 15.462], [5.179, 7.103, 12.16], [4.805, 9.402, 8.851], [7.857, 9.764, 5.982], [9.036, 3.379, 9.47], [1.123, 1.677, 11.841], [8.753, 5.523, 7.853], [1.642, 5.239, 5.44], [2.722, 1.894, 11.656], [5.622, 3.816, 6.175], [9.032, 7.354, 6.019], [8.516, 5.862, 6.289], [7.629, 0.742, 11.54], [4.952, 2.414, 6.524], [0.028, 0.506, 11.568], [9.152, 8.893, 6.447], [4.192, 6.049, 6.018], [2.104, 0.169, 5.374], [2.278, 7.878, 5.333], [9.487, 4.816, 5.428], [2.868, 2.049, 10.064], [0.692, 9.77, 12.388], [5.515, 5.344, 6.691], [2.284, 7.912, 8.415], [5.199, 9.699, 10.36], [2.138, 6.531, 7.593], [2.01, 1.713, 7.562], [8.925, 10.362, 9.079], [1.193, 9.797, 13.936], [0.919, 6.361, 10.52], [8.117, 3.679, 10.792], [3.814, 0.082, 8.442], [1.738, 9.137, 7.518], [0.172, 5.378, 9.517], [9.085, 0.802, 12.278], [5.357, 6.836, 10.56], [3.732, 0.663, 12.069], [4.936, 10.072, 11.893], [0.465, 4.179, 5.853], [3.65, 2.209, 5.576], [4.617, 8.599, 12.552], [7.278, 10.051, 22.623], [2.03, 3.04, 22.64], [7.476, 8.149, 18.529], [2.03, 10.044, 22.628], [4.474, 6.537, 22.689], [0.632, 8.262, 18.385], [5.903, 3.04, 21.149], [9.718, 3.044, 22.686], [7.278, 3.047, 22.616], [0.658, 10.045, 21.156], [9.719, 6.547, 22.68], [4.322, 8.436, 16.224], [10.351, 6.754, 11.674], [9.341, 8.718, 17.594], [3.332, 2.807, 18.666], [4.718, 3.056, 17.264], [7.72, 4.616, 18.23], [2.03, 6.547, 22.639], [4.474, 3.034, 22.684], [0.66, 3.046, 21.165], [2.077, 4.659, 18.626], [6.145, 3.049, 18.965], [10.043, 4.794, 20.871], [5.056, 10.076, 17.306], [2.066, 8.292, 20.676], [0.816, 5.09, 13.614], [6.441, 10.091, 19.038], [6.013, 1.414, 17.044], [7.315, 8.294, 20.671], [1.85, 4.548, 15.143], [10.041, 8.296, 20.865], [1.665, 8.182, 16.804], [2.069, 4.797, 20.683], [8.573, 8.295, 22.253], [3.322, 1.287, 22.262], [7.399, 1.445, 18.543], [3.778, 5.056, 17.692], [7.316, 4.802, 20.667], [2.417, 0.959, 18.637], [4.473, 10.037, 22.687], [0.985, 6.423, 19.061], [9.719, 10.045, 22.679], [8.569, 1.295, 22.25], [7.313, 1.295, 20.665], [7.999, 8.936, 14.364], [5.794, 7.041, 18.479], [10.042, 1.298, 20.866], [4.786, 1.288, 20.865], [0.867, 10.09, 19.092], [8.872, 4.218, 16.698], [4.792, 4.791, 20.874], [3.322, 8.287, 22.262], [0.816, 2.773, 15.197], [5.078, 6.342, 16.73], [8.57, 4.794, 22.254], [8.781, 9.82, 15.967], [5.904, 10.04, 21.154], [0.808, 3.066, 18.985], [2.235, 0.52, 14.286], [3.234, 6.198, 15.421], [2.066, 1.299, 20.677], [4.79, 8.288, 20.871], [8.796, 1.117, 16.968], [7.28, 6.546, 22.633], [1.172, 1.242, 17.054], [0.66, 6.545, 21.162], [5.909, 6.541, 21.159], [3.325, 4.788, 22.267], [10.161, 2.837, 17.218], [3.78, 10.047, 18.789], [3.609, 0.974, 16.686], [6.103, 4.555, 16.897], [9.834, 5.547, 12.843], [1.019, 4.67, 16.914], [0.001, 9.874, 15.002], [3.349, 3.154, 15.553], [2.201, 1.643, 15.626], [2.795, 7.893, 15.526], [8.738, 2.924, 18.821], [7.522, 7.288, 14.198], [6.674, 6.961, 12.716], [6.942, 9.2, 16.829], [8.413, 6.423, 18.625], [2.087, 8.429, 14.057]]}, "structure_after_r2SCAN": {"cell_angstrom": [10.5, 10.5, 28.0], "elements": "Si O O Si O O O O O O O O O O Si O O O O Si O Si O Si O O O Si O O Si O Si Si O O O O O Si O O Si Si Si Si Si O O O O O O Si Si O O O Si Si Si Si O O O O O O Si Si O O O O Hf O O Hf Hf O O Hf O O O O O Hf Hf O O Hf Hf O O Hf O O O O O Hf O O O Hf Hf Hf O O Hf O O O Hf O O O O O O O O Hf O Hf Hf Hf Hf O O O O O O O O Hf Hf Hf Hf O O O Ge O O O Ge Ge O Ge O O O O", "tags": "100111110011010010000000101011011001100100010100000110010011110011111001221221222221111112221121211121212221121212221122112211212111221212221111111111111111", "positions_angstrom": [[5.602, 5.284, 9.906], [6.033, 1.217, 6.348], [3.886, 8.082, 8.664], [3.422, 4.667, 11.699], [9.004, 4.096, 12.005], [4.104, 5.802, 12.675], [10.267, 0.202, 9.998], [7.035, 4.71, 10.345], [4.447, 2.524, 8.074], [1.002, 2.716, 5.311], [3.054, 3.216, 12.41], [7.385, 2.182, 11.106], [8.086, 0.843, 8.033], [1.496, 7.657, 9.826], [3.244, 1.565, 8.604], [6.092, 9.52, 7.88], [2.134, 5.359, 11.066], [9.304, 9.105, 8.082], [6.905, 5.936, 6.076], [1.547, 9.244, 5.915], [5.449, 5.414, 8.327], [9.769, 4.477, 8.543], [0.288, 3.91, 7.443], [2.596, 6.413, 6.038], [6.38, 0.121, 12.428], [10.462, 9.365, 5.636], [7.837, 10.137, 10.285], [6.982, 0.121, 7.05], [8.902, 5.995, 14.179], [4.478, 4.298, 10.533], [2.14, 1.703, 5.926], [6.356, 6.077, 15.457], [5.14, 6.98, 12.163], [4.805, 9.402, 8.851], [7.857, 9.764, 5.982], [9.039, 3.341, 9.427], [1.178, 1.412, 11.938], [8.753, 5.523, 7.853], [1.642, 5.239, 5.44], [2.736, 1.759, 11.681], [5.622, 3.816, 6.175], [9.032, 7.354, 6.019], [8.516, 5.862, 6.289], [7.655, 0.644, 11.562], [4.952, 2.414, 6.524], [0.036, 0.292, 11.638], [9.152, 8.893, 6.447], [4.192, 6.049, 6.018], [2.104, 0.169, 5.374], [2.278, 7.878, 5.333], [9.487, 4.816, 5.428], [2.849, 1.965, 10.09], [0.598, 9.463, 12.403], [5.515, 5.344, 6.691], [2.284, 7.912, 8.415], [5.187, 9.661, 10.37], [2.138, 6.531, 7.593], [2.01, 1.713, 7.562], [8.924, 10.344, 9.087], [1.064, 9.221, 13.949], [0.93, 6.302, 10.556], [8.116, 3.588, 10.754], [3.814, 0.082, 8.442], [1.738, 9.137, 7.518], [0.114, 5.4, 9.537], [9.096, 0.645, 12.326], [5.332, 6.752, 10.564], [3.775, 0.579, 12.134], [4.965, 9.978, 11.921], [0.465, 4.179, 5.853], [3.65, 2.209, 5.576], [4.655, 8.499, 12.567], [7.129, 9.286, 22.719], [1.881, 2.274, 22.736], [7.316, 7.44, 18.604], [1.881, 9.279, 22.724], [4.324, 5.771, 22.785], [0.516, 7.5, 18.453], [5.753, 2.275, 21.245], [9.568, 2.278, 22.782], [7.128, 2.282, 22.712], [0.508, 9.28, 21.252], [9.57, 5.782, 22.776], [4.148, 7.771, 16.188], [10.439, 6.612, 11.809], [9.219, 7.949, 17.684], [3.176, 2.083, 18.751], [4.565, 2.341, 17.354], [7.544, 3.88, 18.317], [1.881, 5.782, 22.735], [4.324, 2.269, 22.78], [0.51, 2.281, 21.261], [1.942, 3.915, 18.709], [5.992, 2.315, 19.062], [9.894, 4.029, 20.967], [4.895, 9.333, 17.368], [1.917, 7.527, 20.773], [0.714, 4.687, 13.725], [6.266, 9.346, 19.141], [5.848, 0.687, 17.158], [7.165, 7.529, 20.768], [1.682, 3.839, 15.174], [9.892, 7.531, 20.961], [1.517, 7.459, 16.843], [1.92, 4.032, 20.78], [8.423, 7.53, 22.35], [3.173, 0.522, 22.358], [7.237, 0.697, 18.638], [3.631, 4.367, 17.776], [7.167, 4.037, 20.763], [2.256, 0.221, 18.709], [4.324, 9.272, 22.783], [0.84, 5.665, 19.144], [9.57, 9.28, 22.775], [8.42, 0.53, 22.346], [7.164, 0.53, 20.761], [7.739, 8.504, 14.492], [5.596, 6.436, 18.42], [9.892, 0.533, 20.962], [4.637, 0.523, 20.961], [0.735, 9.336, 19.164], [8.734, 3.534, 16.814], [4.642, 4.026, 20.97], [3.173, 7.521, 22.358], [0.716, 2.07, 15.14], [4.92, 5.624, 16.72], [8.42, 4.029, 22.35], [8.698, 9.146, 16.092], [5.755, 9.275, 21.25], [0.652, 2.332, 19.095], [2.194, -0.177, 14.378], [3.066, 5.512, 15.457], [1.917, 0.534, 20.773], [4.641, 7.523, 20.967], [8.656, 0.407, 17.087], [7.13, 5.781, 22.729], [1.028, 0.601, 17.11], [0.511, 5.78, 21.258], [5.759, 5.776, 21.255], [3.176, 4.023, 22.363], [9.996, 2.133, 17.348], [3.612, 9.301, 18.85], [3.45, 0.263, 16.784], [5.944, 3.848, 16.961], [9.855, 5.347, 12.888], [0.907, 3.874, 16.985], [-0.134, 9.258, 15.02], [3.232, 2.467, 15.638], [2.086, 0.968, 15.688], [2.609, 7.216, 15.509], [8.579, 2.191, 18.919], [7.365, 6.829, 14.273], [6.603, 6.673, 12.73], [6.834, 8.54, 16.938], [8.189, 5.682, 18.746], [1.873, 7.782, 14.048]]}, "run_times": ["melt and quench of 2 cells with the learned potential PET-MAD, 64 runs (156 atoms): 2,518 to 5,607 s each on 4 vCPUs (AMD EPYC, Intel Xeon).", "r²SCAN relaxation, 128 runs (156 atoms): 89 to 1,239 s each on 16 vCPUs (AMD EPYC, Intel Xeon).", "HSE06 single point, 3 runs (156 atoms): 444 to 1,556 s each on 16 vCPUs (AMD EPYC, Intel Xeon)."]}